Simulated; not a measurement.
{"formula": "SrPd4Zn2Al", "space_group": "R-3m", "property": "Bader charges", "method": {"name": "r²SCAN, with Bader's analysis of the density", "program": "our DFT code", "known_error": "In our tests on over 100 crystals, our DFT code's and VASP's mean charges of an element differed by 0.01 e in the median, and by about 0.3 e at most, in perchlorates, where our DFT code's match a calculation with all the electrons."}, "notes": ["Sites are numbered by element in the order of the structure's list, and are given only where an element's atoms differ by 0.05 e or more.", "A Bader charge is not an oxidation state: in a salt it's usually smaller, and in an alloy it also counts how the atoms share the space.", "Our own script averages the atoms' charges, and gives any maximum of the density on a bond between two like atoms of a non-metal or metalloid to those atoms.", "Electrons between the atoms, as in an electride, count as an atom's unless the density has a maximum there."], "values": {"mean_charges_e": {"Sr": 1.38, "Pd": -0.96, "Zn": 0.29, "Al": 1.9}, "charges_of_unlike_sites_e": {"Pd1": -0.86, "Pd2": -1.07}, "mean_basin_volumes_Å3": {"Sr": 19.7, "Pd": 21.9, "Zn": 14.3, "Al": 6.1}}, "structure": {"cell": {"a": 4.305, "c": 26.554}, "sites": [["Sr", "3a", 0, 0, 0], ["Pd", "6c", 0, 0, 0.1343], ["Pd", "6c", 0, 0, 0.409], ["Zn", "6c", 0, 0, 0.2366], ["Al", "3b", 0, 0, 0.5]], "relaxed_in": "r²SCAN", "starting_structure": "a calculated one from the Alexandria database"}, "ground_state": {"method": "r²SCAN", "program": "our DFT code", "energy_above_hull_meV_per_atom": 91, "magnetic_order": "none"}, "run_times": {"this_property": ["Our DFT code, r²SCAN single point with Bader charges (8 atoms, 722 k-points): 30 s on 4 vCPUs (Intel Xeon)."]}}